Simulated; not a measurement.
{"formula": "CaF2", "space_group": "Fm-3m", "property": "a structure, formation energy and energy above competing phases from up to four learned potentials", "method": {"name": "a look by learned potentials, starting from the crystal as relaxed in r²SCAN", "program": "UPET 0.3.1; MACE 0.3.16; ASE 3.30", "run_in": "the learned potential PET-MAD", "as_run": ["Learned potentials relaxed the crystal again, with its symmetry kept, so the structure and all values here come from their relaxations and not from DFT's. They give no moments and no gap. This is PET-MAD's structure."], "in_general": "Up to four learned potentials, and not DFT, relax the crystal, its elements and its likeliest competing phases: PET-MAD 1.6 and PET-OMATPES, which learned r²SCAN, and PET-OMat and MACE-MPA-0, which learned PBE. The first that suits it gives the values. None has dispersion or tells magnetic orders apart. For nine in ten dense, nonmagnetic crystals, volume was within 1% of r²SCAN's, and energy above competing phases within 25 meV per atom. ASE relaxes each structure, and our own scripts compare their energies. A gas is taken as a solid, with a fixed correction to r²SCAN's gas in the potentials that learned that functional."}, "notes": ["potential | learned from | space group | volume (Å³ per atom) | formation energy (eV per atom) | height above the lowest mixture (meV per atom) | height above the formula's lowest other listed structure (meV per atom)", "Fixed settings of the potentials' relaxations of a crystal and its competing phases, unless a run says otherwise: BFGS moves the atoms and the cell together, in steps of up to 0.15 Å, until the forces are under 0.003 eV/Å or ten energies in a row lie within 0.04 meV per atom. It stops after 300 steps, or fewer in a cell of over 20 atoms, and has then settled only if its energy moved by under 2 meV per atom in the last fifth of those steps."], "structure": {"cell": {"a": 5.439}, "sites": [["Ca", "4a", 0, 0, 0], ["F", "8c", 0.25, 0.25, 0.25]], "relaxed_in": "r²SCAN", "starting_structure": "a measured one from the Crystallography Open Database"}, "values": {"volume_in_a_learned_potential_at_its_own_relaxed_structure_in_Å³_per_atom": 13.5, "formation_energy_in_a_learned_potential_at_its_own_relaxed_structures_in_eV_per_atom": -4.258, "energy_above_competing_phases_in_a_learned_potential_at_its_own_relaxed_structures_in_meV_per_atom": -1392}, "notes_on_the_results": {"notes": ["Learned potentials relaxed the crystal again, with its symmetry kept, so the structure and all values here come from their relaxations and not from DFT's. They give no moments and no gap. This is PET-MAD's structure.", "Relaxed CaF₂: space group Fm-3m, 3 atoms in the primitive cell, 13.50 Å³ per atom, 3.20 g/cm³", "{\"group\": \"Fm-3m\", \"cell\": {\"a\": 5.451}, \"sites\": [[\"Ca\", \"4a\", 0, 0, 0], [\"F\", \"8c\", 0.25, 0.25, 0.25]]}", "Neighbours: Ca has 8 F at 2.36 Å [CaF₈ cube]. F has 4 Ca at 2.36 Å. The shortest Ca–Ca distance is 3.85 Å.", "PET-MAD | r²SCAN | Fm-3m | 13.50 | −4.258 | −1392 | −33", "PET-OMATPES | r²SCAN | Fm-3m | 13.49 | −4.245 | −1356 | −32", "PET-OMat | PBE | Fm-3m | 13.99 | −3.922 | −1271 | −52", "MACE-MPA-0 | PBE | Fm-3m | 14.11 | −3.913 | −1270 | −47", "Each potential's energies are on its own scale. It relaxed the elements too, and the listed phases that were likeliest to compete: 2 compounds of other formulas and one other structure of this formula. In PET-MAD the energy above these competing phases is −1392 meV per atom, which is the height above the mixture.", "In each potential, the lowest mixture is 80% CaF₃ (structure by analogy, space group P2_1/m) and 20% Ca₂F (from the Materials Project, space group Cm), by atoms. In each potential, the formula's lowest other listed structure is CaF₂ (from the Materials Project, space group Pnma).", "Relaxing the crystal took 2 steps in PET-MAD, 2 steps in PET-OMATPES (from PET-MAD's result), 3 steps in PET-OMat and 3 steps in MACE-MPA-0."]}, "run_times": {"this_calculation": ["The learned potentials MACE-MPA-0, PET-MAD, PET-OMat and PET-OMATPES, relaxation in each, 8 runs: from 15 s (3 atoms) to 37 s (1 atom) on 4 vCPUs (AMD EPYC), summing to 3.6 min."]}}